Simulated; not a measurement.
{"formula": "SrTa2O6", "space_group": "Pnma", "property": "a calculation that gave no result", "of": "the paramagnet's gap, local moments and mass enhancement, from its d electrons' repulsion", "method": {"name": "DFT+DMFT, starting from the crystal as relaxed in r²SCAN", "program": "Quantum ESPRESSO 7.5", "settings": {"double_counting": "following", "bands": "pbesol", "kelvin": 600, "anion_u": true}, "in_general": "Dynamical mean-field theory solves open d shells' density–density repulsion by quantum Monte Carlo, without magnetic order, spin–orbit coupling or correlations between atoms. It starts from DFT, with a fixed U lowering anions' p levels. U is from linear response (±0.5 eV), and J 70% of the atom's. Gaps are mostly within 1 eV of measurement (Fe₂O₃'s is nearly doubled), γ within about threefold. Some Mott insulators stay metallic. This calculation starts from PBEsol's bands. In our tests its gaps on r²SCAN's and PBEsol's bands differed by up to about 0.8 eV, either way. On r²SCAN's its γ was lower in 9 of 10 metals, typically by 15%, and so further below measurement in 8. On r²SCAN's bands over a third of the high-spin oxides of Mn, Fe and Co didn't settle, and so got no values. On PBEsol's, the fluoride MnF₂'s gap is 2 to 4 eV too narrow. Quantum ESPRESSO gives the bands and U. TRIQS gives the orbitals and lattice sums, and w2dynamics the Monte Carlo, which TRIQS repeats. Our own scripts run the loop, fit the self-energy, and derive gaps, masses and γ."}, "notes": ["Its times may leave out other runs that it had begun."], "structure": {"cell": {"a": 11.044, "b": 7.638, "c": 5.625}, "sites": [["Sr", "4c", 0.0394, 0.25, 0.0378], ["Ta", "8d", 0.1426, 0.5043, 0.5354], ["O", "4c", 0.1461, 0.25, 0.4695], ["O", "4c", 0.3702, 0.25, 0.1384], ["O", "8d", 0.0242, 0.5337, 0.2819], ["O", "8d", 0.2134, 0.0489, 0.859]], "relaxed_in": "r²SCAN", "starting_structure": "a measured one from the Crystallography Open Database"}, "notes_on_the_results": {"notes": ["In PBEsol without spin, the d shell of Ta has under 0.25 states in the nearest 1.5 eV of the filled bands or of the empty ones. That is this method's cut-off, so it finds no open shell to correlate."]}, "run_times": {"this_calculation": ["Quantum ESPRESSO, PBEsol ground state with its orbital projections (36 atoms): 94 s on 16 vCPUs (AMD EPYC)."]}}